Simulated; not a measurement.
{"formula": "SnGe3O8", "space_group": "Immm", "property": "point defect", "of": {"defect": "O vacancy", "site": ["O", "4j", 0.5, 0, 0.3107]}, "method": {"name": "DD-RSH-CAM supercell at one k-point, with the atoms relaxed from where r²SCAN left them after a search in PBEsol, and corrected for its size, with r²SCAN's changes of energy in a larger supercell of 252 atoms", "program": "VASP 6.6.1, with our DFT code for the band gap and the permittivities, and pydefect 0.10.1 for the correction", "known_error": "Seven anion vacancies' levels were 0.2 eV from measured ones on average; those tests had no larger supercell and no relaxation in the hybrid."}, "notes": ["An element's sites are numbered in the order in which the structure lists them.", "In our tests on nine oxides of Zn, Cd or main-group metals, DD-RSH-CAM's gap was always wider than the measured one, by 0.7 eV on average. So this gap may be too wide, and levels may lie nearer one edge or both than is given.", "The remaining notes are on the crystal's structure and ground state.", "The gap of an oxide of Zn, Cd, In or tetravalent Sn in r²SCAN is often half the real one."], "caution": "Some of these results are doubtful; see the notes after them.", "structure": {"cell": {"a": 5.914, "b": 6.322, "c": 6.424}, "sites": [["Sn", "2a", 0, 0, 0], ["Ge", "2b", 0, 0.5, 0.5], ["Ge", "4f", 0.2527, 0.5, 0], ["O", "4i", 0, 0, 0.3144], ["O", "4j", 0.5, 0, 0.3107], ["O", "8n", 0.2667, 0.1998, 0]], "relaxed_in": "r²SCAN", "starting_structure": "an ordered model of a disordered alloy, made by putting other elements into a structure from the Materials Project or the Crystallography Open Database and relaxing it with the learned potential PET-OMat"}, "values": {"host_band_gap_eV": 4.66, "stable_charges": null, "transition_levels": [{"charges": "+2/0", "above_valence_band_eV": null, "below_conduction_band_eV": null}]}, "ground_state": {"method": "r²SCAN", "program": "our DFT code", "energy_above_hull_meV_per_atom": 42, "magnetic_order": "none"}, "notes_on_the_results": {"notes": ["Charges from +2 to −2 were calculated, in a supercell of 96 atoms whose images lie 10.8 Å apart. There, at one mean-value k-point, away from Γ, VASP relaxed 25 defect structures with PBEsol, and then, with r²SCAN, the best at each charge that the defect held. A relaxation stops, often at its first step in the second functional, once it is predicted to gain under 4 meV more in the first or 8 meV in the second, and that gain is counted. One that runs out of steps may have up to 50 meV left. The size correction (after Kumagai and Oba) uses a static permittivity of 10.8 to 19.6 by axis. Each of three sites of O had its own search through the charges. The numbers here are for the site O2, on which the defect costs least in r²SCAN, to within 0.1 eV, in mid-gap.", "VASP then relaxed the perfect cell and six of the defect's structures in DD-RSH-CAM, on the same lattice. The perfect cell's atoms moved by up to 0.01 Å, which gained 0.10 eV, and the defect's structures were given the same moves beforehand. The valence-band top is the perfect cell's highest level, moved by r²SCAN's step from its k-point to the true top. The gap of 4.66 eV is DD-RSH-CAM's by our DFT code on r²SCAN's structure, plus the 0.06 eV by which relaxing widened it at the cell's k-point. These values leave out spin–orbit coupling, which hardly changes the ground state's gap. DD-RSH-CAM's share of exact exchange falls from 100% at short range to 24% at long range, which is the inverse of the crystal's electronic permittivity, and is half way between at 0.3 Å.", "With r²SCAN, VASP also relaxed the states that are stable or nearly so in a larger supercell, of 252 atoms whose images lie 14.1 Å apart, and corrected them likewise. That changed their energies by −0.14 eV at +2, −0.06 eV at +1 and −0.09 eV at 0. DD-RSH-CAM wasn't run in that cell, and its energies at those charges are given the same changes.", "As the Fermi level rises through the gap, the defect's charge seems to go from +2 to 0. (+2/0) isn't settled: at a charge of +1, the study in r²SCAN, with self-interaction taken out, traps its electron, and the hybrid binds it less than that study does, and by under 0.6 eV if at all, starting from a structure from that study. Whatever that state's energy, the charges +2 and 0 cross 4.30 eV above the valence-band top and 0.36 eV below the conduction-band bottom. The charge of 0 may not be stable at all, since the state at a charge of +1 may lie lower. No negative state was found to be stable in the gap (though the crossing (0/−1) lies only 0.49 eV inside the conduction band).", "Counting from the valence-band top, the study from r²SCAN's energies, in HSE06's gap of 3.3 eV, has (+2/+1) at 2.82 eV; (+1/0) unsettled at 2.96 eV. That puts (+2/+1) 0.45 eV below HSE06's conduction-band bottom. That study's energy at a charge of +1 isn't plain r²SCAN's, whose self-interaction tends to spread a carrier. The trapped electron's energy is taken from its orbital, as calculated in the same structure without that carrier. Not all of that study's levels are settled.", "At a charge of +2, its 3 nearest Ge (at first 1.92 to 2.01 Å away) move about 0.25 Å outwards. At a charge of 0, its 3 nearest Ge (at first 1.92 to 2.01 Å away) move by up to 0.3 Å outwards.", "The defect's own relaxation in DD-RSH-CAM gained 0.21 eV at +2, 0.05 eV at 0, 0.16 eV at −1 and 0.32 eV at −2. With self-interaction taken out, the study in r²SCAN traps an electron 0.45 eV from the conduction-band bottom, at a charge of +1. Methods can differ by half an eV or more on such a carrier, even on one structure.", "The levels on the other sites are only for information, and are from r²SCAN's energies in the first supercell, counted from HSE06's valence-band top. On O1 it costs 0.45 eV more in mid-gap, and has (+2/+1) at 2.32 eV; (+1/0) unsettled at 2.54 eV. On O3 it costs 0.95 eV more in mid-gap, and has (+2/+1) at 2.13 eV; (+1/0) at 2.15 eV. Another site is within 0.1 eV of the cheapest somewhere in the gap, and its deepest level may differ from the reported site's by over 0.25 eV, so the real crystal may have both sites' levels.", "These further numbers aren't settled. A state at a charge of +1 isn't counted, since a carrier is bound less than in r²SCAN with its self-interaction taken out. If it is counted, then by DD-RSH-CAM's own states, at +2, +1, 0, −1 and −2, (+2/+1) lies 0.01 eV inside the conduction band."]}, "run_times": {"this_property": ["Our DFT code, r²SCAN DFPT permittivity and Born charges with their ground state (12 atoms, 5×5×5 k-mesh, further k-points of its own for the field's response): 19 s on 16 vCPUs (AMD EPYC).", "Our DFT code, RPA@r²SCAN dielectric matrix at one q-point with its ground state (12 atoms, 4 k-points, 1,078 empty bands, 150 eV screening cutoff): 12 s on 16 vCPUs (AMD EPYC).", "Our DFT code, DD-RSH-CAM single point (12 atoms, 108 k-points): 33 s on 16 vCPUs (AMD EPYC).", "Our DFT code, r²SCAN single point (12 atoms, 72 k-points): 5 s on 4 vCPUs (Intel Xeon 6975P-C).", "Our DFT code, HSE06 single point (12 atoms, 108 k-points): 17 s on 16 vCPUs (AMD EPYC).", "Our DFT code, r²SCAN single point with band energies (12 atoms, 192 k-points, bands at 4 k-points): 6 s on 4 vCPUs (AMD EPYC 9R45).", "Our DFT code, r²SCAN DFPT Γ-point phonons, permittivity and Born charges with their ground state (12 atoms, 5×5×5 k-mesh, further k-points of its own for the field's response): 95 s on 4 vCPUs (Intel Xeon 6975P-C).", "pydefect, finite-size charge corrections, 40 runs: 2 to 5 s each on 4 vCPUs (AMD EPYC), summing to 97 s.", "Its runs, timed or not, include those on the perfect crystal, and the semilocal search for the defect's structures."]}}